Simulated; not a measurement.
{"property": "adsorption energy", "adsorbate": "tBuNH2", "adsorbate_name": "tert-butylamine", "adsorbate_formula": "C4H11N", "surface": "bare monoclinic ZrO₂(-111)", "series": ["Adsorption of ammonia and the primary amines, RNH2, on bare monoclinic ZrO₂(-111), changing the group R", "Adsorption of tBuNH2 on bare oxides, changing the oxide"], "definition": "The energy of the slab with one adsorbate, less those of the relaxed clean slab and the free adsorbate, so that a negative one means binding. It has no zero-point, thermal or spin–orbit term.", "method": "Plane-wave PAW DFT, with a dipole correction and Gaussian smearing of 0.01 eV, extrapolated to none. r²SCAN+rVV10 relaxed the slabs at a cutoff of 570 eV with the Γ point. rev-vdW-DF2, RPBE-D3, HSE06-D3 and ωB97M-V are self-consistent single points on those structures, at 510 eV (570 for ωB97M-V). D3 is the dftd3 library's, with zero damping for RPBE and Becke–Johnson damping for HSE06. The free adsorbate is in a box, at Γ, relaxed from a conformer that the learned potential OrbMol chose. The DFT code's cutoffs are the middle of a smooth edge, and its single points have its search for lower electronic states. The slab's runs have no spin, and that with the adsorbate was tested for a magnetic state.", "slab": "The slab was cut from the bulk crystal, with 3 trilayers, of which the lowest is held. Its back is bare and relaxed. Its cell has 72 O and 36 Zr, and one adsorbate on one side, which is 0.75 per nm².", "search": "The learned potential PET-MAD with D3 and another learned potential proposed poses from 240 starts and 48 further moves. DFT took a few steps in 10 trials, and went on to relax 3. The search was for the whole molecule, and didn't look for its reactions, whose products may lie much lower. Starts were put in contact, so a barrier may lie between the gas and a structure here.", "known_errors": "Against 25 measured energies of small molecules on bare MgO, TiO₂ and ZnO, r²SCAN+rVV10 passed our check. It missed them by 0.12 eV on average (20% of their mean), always binding too strongly, and changes between like cases by 0.08 eV (23%). The other methods' errors in the energies were 9% in rev-vdW-DF2, 17% in RPBE-D3, 24% in HSE06-D3 and 19% in ωB97M-V. In 76 adsorptions of molecules on silicon and, less often, its oxide and nitride, mostly weak ones, the mean differences from our values corrected to CCSD(T) were 8% (0.05 eV) for r²SCAN+rVV10, 10% for rev-vdW-DF2, 12% for ωB97M-V, 15% for RPBE-D3 and 17% for HSE06-D3. In 70 random cases, two searches that were at least as thorough as this one differed by over 0.05 eV in five (by up to 1.2 eV, or about 50%), and in a sixth only one of them found a minimum with the molecule whole. So a lower structure is missed in a few per cent or more. In 25 cases, 1.3 to 2 times the area moved the energy by 0.02 eV on average (1%), and 0.19 at most. In 27 cases on nine crystalline faces, a slab half as thick again moved it by 0.01 eV on average (1%) and 0.08 at most, but on rutile TiO₂(110) the thickness moved it by up to 0.3 eV (12%).", "adsorption_energy_eV": {"r²SCAN+rVV10": -1.64, "rev-vdW-DF2": -1.45, "RPBE-D3": -1.46, "HSE06-D3": -1.74, "ωB97M-V": -1.72}, "agreement": "The 5 functionals agree on the sign. They span 0.29 eV, or 18% of r²SCAN+rVV10's value.", "log10_of_the_desorption_rate_per_s": {"about": "Only an estimate, which takes the binding energy for the barrier. Its prefactor of 1e16 per second is assumed, and could be off by two or three powers of ten. Each 0.1 eV of error in the energy is about another, and r²SCAN+rVV10 mostly binds too strongly, so the true rate is probably higher, and may lie outside the range. A reaction may come first.", "150 °C": {"r²SCAN+rVV10": -4, "range_over_the_functionals": [-5, -1]}, "300 °C": {"r²SCAN+rVV10": 2, "range_over_the_functionals": [1, 3]}}, "in_r²SCAN+rVV10": {"geometry": {"about": "A bond here is a distance within 0.4 Å of the sum of two covalent radii, or 0.3 Å with H.", "binding": "Its N is bonded to 1 Zr of the surface. It donates 1 hydrogen bond.", "bonds_to_the_surface": {"adsorbate N (which had bonds to 1 C and 2 H) to surface Zr (which had bonds to 6 O)": {"ang": [2.4], "bond_index_ICOBI": [0.38]}}, "hydrogen_bonds_ang": [{"adsorbate N–H···O": 2.06}], "height_of_its_lowest_N_over_the_outermost_O_ang": 0.99, "its_most_changed_bonds_free_and_adsorbed_ang": {"C–N": [[1.473, 1.494]], "N–H": [[1.015, 1.03], [1.015, 1.019]]}, "angles_free_and_adsorbed_deg": {"at its bonded N": [[106.1, 109.6, 109.6], [105.8, 107.0, 110.4]]}, "largest_move_in_the_slab_but_for_H_ang": {"O": 0.28}, "shortest_distance_to_its_periodic_images_ang": 7.93}, "parts_of_the_energy_eV": {"straining_the_slab": 0.3, "straining_the_adsorbate": 0.07, "joining_the_two_in_those_shapes": -2.01}, "rVV10's_term_within_the_whole_eV": -0.42, "bader_charges_e": {"net_on_the_adsorbate's_atoms": 0.07, "at_its_closest_bonds_before_and_after": {"adsorbate N (which had bonds to 1 C and 2 H)": [-1.03, -1.15], "surface Zr (which had bonds to 6 O)": [2.65, 2.66]}}, "dipole_of_the_free_adsorbate_debye": 1.21, "shift_of_the_vacuum_level_on_adsorption_eV": -0.74, "structure": {"about": "In Å, from the slab's nearest atom, with z along the outward normal.", "cell_ang": [[11.97, 0.0, 0.0], [-4.981, 11.115, 0.0], [0.0, 0.0, 30.0]], "adsorbate": ["C 0.89 2.47 3.38", "C 0.97 3.35 2.14", "C -0.39 3.97 1.85", "C 2.02 4.44 2.32", "N 1.40 2.50 0.98", "H 0.15 1.67 3.25", "H 1.85 2.00 3.59", "H 0.60 3.06 4.25", "H -0.78 4.45 2.75", "H -0.30 4.76 1.10", "H -1.13 3.22 1.54", "H 3.01 4.00 2.50", "H 1.77 5.07 3.18", "H 2.07 5.09 1.45", "H 0.81 1.66 0.91", "H 2.34 2.16 1.20"], "nearest_atoms_of_the_slab": ["O 0.00 0.00 0.00", "O 3.67 2.56 -0.60", "O 0.51 4.79 -1.16", "Zr 1.67 3.00 -1.35", "O -0.35 2.44 -1.21", "O -2.72 2.67 -0.44", "Zr -1.52 4.21 -1.21", "O 3.62 6.39 -0.46", "O -2.12 6.32 -0.54", "O 0.64 7.28 -0.01", "Zr -1.58 0.78 -0.96", "O 2.09 1.00 -1.94", "Zr 1.74 6.47 -1.46", "Zr 4.17 0.53 -1.19", "Zr 1.07 -0.93 -1.44", "O 2.95 -1.01 -0.45", "Zr 4.79 4.48 -0.93", "O 2.87 4.56 -2.13"]}}, "orbital_levels_from_the_vacuum_eV": {"about": "A thin slab's edges differ from a thick crystal's, and may be those of either face. An empty level within 1.2 eV of the vacuum is left out.", "r²SCAN+rVV10": {"clean_slab_over_the_whole_zone": {"highest_filled": -6.85, "lowest_empty": -2.74}, "free_adsorbate": {"highest_filled": -5.71}, "with_the_adsorbate_on_the_mesh": {"highest_filled": -6.14, "lowest_empty": -1.98, "shares_of_those_on_the_adsorbate": [0.0, 0.0]}}, "HSE06": {"clean_slab_over_the_whole_zone": {"highest_filled": -7.54, "lowest_empty": -2.34}, "free_adsorbate": {"highest_filled": -6.51}, "with_the_adsorbate_on_the_mesh": {"highest_filled": -6.83, "lowest_empty": -1.58, "shares_of_those_on_the_adsorbate": [0.0, 0.0]}}}, "runs_below": "They are those on the slab with its adsorbate, and any that ran out of memory. The references' had like inputs, and are left out with their warnings. The first steps were stopped after six on purpose, which the DFT code can call a failure.", "run_times": ["relaxations with a learned potential, and not DFT (124 atoms): 33 s on one shared H100.", "search for poses with the learned potential PET-MAD-S 1.6.0 and D3 (124 atoms): 1,530 s on 16 vCPUs (AMD EPYC).", "r²SCAN+rVV10 first steps from several poses in the DFT code, 3 runs (124 atoms): 262 to 663 s each on 8 vCPUs (AMD EPYC).", "r²SCAN+rVV10 relaxation, 2 runs (124 atoms): 74 to 365 s each on 8 vCPUs (Intel Xeon).", "r²SCAN+rVV10 single point (124 atoms): 736 s on 8 vCPUs (Intel Xeon).", "run in the DFT code that needed more memory, 2 runs: 166 to 702 s each on 8 vCPUs (AMD EPYC).", "r²SCAN+rVV10 single point (124 atoms): 167 s on 16 vCPUs (AMD EPYC).", "rev-vdW-DF2 and RPBE single points (124 atoms): 158 s on 8 vCPUs (Intel Xeon).", "HSE06 single point (124 atoms): 1,064 s on 8 vCPUs (Intel Xeon).", "ωB97M-V single point (124 atoms): 1,428 s on 16 vCPUs (AMD EPYC)."]}